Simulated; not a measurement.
{"property": "formation energy and charge levels of a defect in a 2D semiconductor or insulator", "host": "monolayer GaTe (GaSe type)", "formula": "GaTe", "defect": "an adatom of In", "symbol": "In_ad", "series": ["Adatoms on monolayer GaTe, with what is put in changing", "Monolayers with In as an adatom, with the host changing"], "method": "Plane-wave PAW DFT in our DFT code, on a free-standing monolayer that repeats only in its plane, with no symmetry and no vibrations. r²SCAN+rVV10 made 89 rough relaxations in a cell of 36 sites at one k-point, from different sites, remade bonds, random moves and net spins, and from the lowest neutral shapes among 120 relaxations in a learned potential. The search had no starts from the learned potential PET-MAD. In 3,051 other cases its starts gave a neutral form over 0.1 eV (4% of a typical gap) below the other first starts' in 1.0%, and such a form of another defect in 2.4%. That test covered only neutral states. r²SCAN+rVV10 relaxed the lowest few at each charge in the main cell of 144 sites at Γ, and HSE06, which has no dispersion here, relaxed the lowest few of those, and each charge's shape at the next. r²SCAN+rVV10 also tried HSE06's lowest. rev-vdW-DF2 relaxed only r²SCAN+rVV10's lowest, or failing that HSE06's. Each of these three functionals has its own lattice, which is held. Forces were brought under 0.025 eV/Å. The charges from −2 to +2 were tried. The screened hybrid is a single point on HSE06's structure. It is r²SCAN with a share of exact exchange that follows the sheet's calculated screening, from 11% at short range to 100% at long range. Spin–orbit coupling is only in the values that name it, which are single points with any moment along the normal. Each listed charge's lowest state in the main cell was tested by our DFT code's search for lower electronic states. A charged cell is corrected to a lone defect by our own form of the dielectric-slab correction (after Komsa and others, Phys. Rev. X 4, 031044), with r²SCAN+rVV10's static polarisabilities and the far atoms' potentials.", "lab_check_and_known_error": "This kind missed its lab check for levels, sites and ionisation energies, and passed it for the type of doping. The levels were measured by tunnelling in Mo and W dichalcogenides on substrates, while these sheets are free, and are themselves uncertain by 0.1 to 0.35 eV. With spin–orbit shifts added, HSE06's one-electron levels missed 21 measured depths by 0.30 eV on average (14% of the gap, against a mark of 10%), mostly by being shallower, and ordered 87% of clearly different pairs rightly. Its charge transition levels missed 12 by 0.29 eV (15%), the screened hybrid's by 0.27 (14%), and both ordered only 55% rightly. HSE06 had the measured type of doping in 24 of 26 cases, and the site, shape or spin in 10 of 14, some of them measured on thicker crystals, and two hosts' ionisation energies missed by 3% on average. Before doubtful measurements were set aside those were 25 of 29, 10 of 15 and, for three hosts, 6%. No formation energy was checked against a measurement. In r²SCAN+rVV10, and mostly in Mo and W dichalcogenides, a cell about twice as large moved formation energies and levels by 0.02 eV on average (under 1% of the mean energy or gap), though a shallow carrier's can move by 0.2. In that functional VASP repeated 49 formation energies to 0.02 eV on average (0.7% of their mean size), and 99 levels to under 0.01 eV (0.3% of the gap). In 59 cases from across this kind, a search with three times the starts found an HSE06 state that was over 0.1 eV lower (4% of a typical gap) at 10 of 195 charges, by up to 0.85 eV, though at none in a Mo or W dichalcogenide.", "definitions": "A defect counts as named while its guests stay near their sites and no other atom leaves its own by most of a bond. Other defects of the same atoms, such as swaps, weren't searched in full. Charge transition levels are thermodynamic, between the lowest shapes and spins found at each charge, and include the weakly screened energy of charging a sheet in vacuum. Of the band gaps, only the screened hybrid's and G₀W₀'s have that energy too, so a level just beyond another method's edge (a negative depth) can be inside a free sheet's gap. The screened hybrid's depths can be a few tenths of an eV too large, as its gap is mostly wider than G₀W₀'s and lacks spin–orbit coupling. A substrate or a dielectric would narrow the gap, and make donors and acceptors shallower. A carrier spreads over the cell if its mean weight on the outer half of the atoms is over 60% of that on all. A charge that is only such a carrier isn't counted, and a method that doesn't hold a charge has no value for its levels. A defect that is positive at mid-gap acts as a donor, and one that is negative as an acceptor, while a neutral one may still be a deep trap. There two charges are given where a level lies within 0.1 eV, and a neutral defect's spread carrier counts as given up. The screening length is 2π times the in-plane polarisability. One-electron levels are Kohn–Sham eigenvalues above that method's valence band, aligned by the far atoms with no charge correction. They're among the ten bands on either side of the last filled one, less those that spread over the cell. Without spin or spin–orbit coupling each holds two electrons. HSE06's solid reservoirs have r²SCAN+rVV10's cells, which are scaled to its own minimum unless they hold layers, chains or molecules. In a limit that is rich in one of the host's elements, the monolayer sets the other's, and no further compound is considered. A method in which the monolayer is unstable against its elements has no such limits. Heights count from the bent sheet, and nearest atoms are in Å from the defect's middle, with z along the normal. Moments are Hirshfeld's. A small v is a vacancy.", "notes": ["At the charge +2, r²SCAN+rVV10 didn't hold a further hole at the defect.", "At the charge -2, r²SCAN+rVV10 didn't hold a further electron at the defect."], "host_values": {"lattice_constants_Å": {"HSE06": [4.091], "r²SCAN+rVV10": [4.064], "rev-vdW-DF2": [4.107]}, "bonds_in_HSE06_Å": {"Ga–Ga": [2.45], "Ga–Te": [2.67]}, "band_gap_eV": {"HSE06": 2.17, "screened hybrid": 2.83, "r²SCAN+rVV10": 1.85, "rev-vdW-DF2": 1.45, "r²SCAN+rVV10 with spin–orbit coupling": 1.71, "G₀W₀ from r²SCAN, on HSE06's structure": 2.87}, "valence_band_from_the_vacuum_eV": {"HSE06": -5.73, "screened hybrid": -6.09, "r²SCAN+rVV10": -5.54, "rev-vdW-DF2": -5.5, "r²SCAN+rVV10 with spin–orbit coupling": -5.41}, "static_screening_length_in_r²SCAN+rVV10_Å": 44.5, "carriers_trapped_by_the_perfect_sheet": {"about": "In the same cells and methods, the sheet with no defect was searched for a pair of holes or of electrons that traps itself, from joined atoms and broken bonds, and in HSE06 for a single carrier, from a few distortions. A positive depth means that they are lower trapped than in the band, and a negative one that the state is metastable. No barrier to trapping was calculated, and none of this was checked against a measurement.", "states": [{"carriers": "a hole", "structure_in_HSE06": "No bond is made or broken. The largest moment is 0.07 μB, on Te.", "transition": "(+1/0)", "above_the_valence_band_eV": {"HSE06": -0.29, "screened hybrid": 0.07}}]}, "formation_energy_eV_per_formula_unit": {"HSE06": -0.93, "r²SCAN+rVV10": -0.72, "rev-vdW-DF2": -0.58}}, "formation_energy_when_neutral_eV": {"from solid In (I4/mmm)": {"HSE06": 1.51, "r²SCAN+rVV10": 1.57, "rev-vdW-DF2": 1.13}}, "energy_released_as_the_free_neutral_atom_joins_the_sheet_eV": {"HSE06": 0.8, "r²SCAN+rVV10": 1.08, "rev-vdW-DF2": 1.29}, "charge_with_the_Fermi_level_at_mid_gap": {"HSE06": "+1", "screened hybrid": "+1", "r²SCAN+rVV10": "+1", "rev-vdW-DF2": "+1"}, "charges_stable_within_the_gap": {"HSE06": [1, 0], "screened hybrid": [1, 0, -1]}, "charge_transition_levels": [{"transition": "(+1/0)", "from_the_vacuum_eV": {"HSE06": -4.07, "screened hybrid": -4.08, "r²SCAN+rVV10": -4.16, "rev-vdW-DF2": -4.45, "r²SCAN+rVV10 with spin–orbit coupling": -4.16}, "above_the_valence_band_eV": {"HSE06": 1.66, "screened hybrid": 2.01, "r²SCAN+rVV10": 1.38, "rev-vdW-DF2": 1.05, "r²SCAN+rVV10 with spin–orbit coupling": 1.25}, "below_the_conduction_band_eV": {"HSE06": 0.52, "screened hybrid": 0.82, "r²SCAN+rVV10": 0.47, "rev-vdW-DF2": 0.4, "r²SCAN+rVV10 with spin–orbit coupling": 0.46}}, {"transition": "(0/-1)", "caution": "Some of these results are doubtful; see the notes after them.", "from_the_vacuum_eV": {"HSE06": -3.44, "screened hybrid": -3.42, "r²SCAN+rVV10": -3.55, "r²SCAN+rVV10 with spin–orbit coupling": -3.54}, "above_the_valence_band_eV": {"HSE06": 2.29, "screened hybrid": 2.66, "r²SCAN+rVV10": 1.99, "r²SCAN+rVV10 with spin–orbit coupling": 1.86}, "below_the_conduction_band_eV": {"HSE06": -0.11, "screened hybrid": 0.17, "r²SCAN+rVV10": -0.14, "r²SCAN+rVV10 with spin–orbit coupling": -0.15}, "notes_on_the_results": {"caution": ["The defect overlaps its images, so this value depends on the cell's size. In r²SCAN+rVV10 it moves by +0.21 eV from Γ to the zone's boundary."]}}], "agreement_of_the_methods": "HSE06, r²SCAN+rVV10 and rev-vdW-DF2 agree on the sign of the formation energy from the elements, and span 0.44 eV, or 28% of the largest. HSE06, screened hybrid, r²SCAN+rVV10 and rev-vdW-DF2 agree on its charge at mid-gap. From the vacuum, the 4 functionals' (+1/0) levels span 0.38 eV, or 17% of HSE06's gap. From the vacuum, the 3 functionals' (0/-1) levels span 0.13 eV, or 6% of HSE06's gap.", "states": [{"charge": 1, "method": "HSE06", "net_spin_μB": 0, "structure": "One In lies 2.30 Å beyond the sheet's outer plane of atoms, in line with a site of Ga along the normal, with 3 Te at 3.33 Å.", "Bader_charges_e": ["In +0.64"], "one_electron_levels_in_the_gap_eV": {"HSE06": [], "r²SCAN+rVV10 with spin–orbit coupling": []}, "charge_correction_eV": 0.74, "nearest_atoms": ["In 0.00 0.00 4.72", "Te 2.02 -1.17 2.36", "Te -0.01 2.35 2.36", "Te -2.05 -1.17 2.36", "Ga -0.02 0.01 1.06"], "next_states_found": [{"higher_by_eV": {"HSE06": 0.05}, "net_spin_μB": 0, "structure": "One In lies 2.30 Å beyond the sheet's outer plane of atoms, in a hollow, with 3 Te at 3.33 Å."}]}, {"charge": 0, "method": "HSE06", "net_spin_μB": 1, "structure": "One In lies 2.34 Å beyond the sheet's outer plane of atoms, in a hollow, with 3 Te at 3.31 Å.", "largest_moments_μB": ["In 0.21"], "Bader_charges_e": ["In +0.50"], "one_electron_levels_in_the_gap_eV": {"HSE06": ["1.84: up, filled, 45% on Te, 36% on Ga, 19% on In"], "r²SCAN+rVV10 with spin–orbit coupling": ["1.47: filled"]}, "nearest_atoms": ["In 0.00 0.00 4.81", "Te -0.01 -2.32 2.46", "Te 2.01 1.18 2.46", "Te -2.03 1.17 2.46", "Ga 2.06 -1.19 1.20", "Ga -2.08 -1.19 1.20", "Ga -0.01 2.40 1.20"], "next_states_found": [{"higher_by_eV": {"HSE06": 0.04}, "net_spin_μB": 1, "structure": "One In lies 2.32 Å beyond the sheet's outer plane of atoms, bridging two atoms, with 2 Te at 3.23 Å."}]}, {"charge": -1, "method": "HSE06", "net_spin_μB": 0, "structure": "One In lies 2.34 Å beyond the sheet's outer plane of atoms, in a hollow, with 3 Te at 3.27 Å.", "Bader_charges_e": ["In +0.42"], "one_electron_levels_in_the_gap_eV": {"HSE06": ["1.88: filled, 49% on Te, 38% on Ga, 13% on In"], "r²SCAN+rVV10 with spin–orbit coupling": ["1.50 (×2): filled"]}, "charge_correction_eV": 0.58, "nearest_atoms": ["In 0.00 0.00 4.82", "Te 1.99 1.15 2.50", "Te -0.01 -2.30 2.50", "Te -2.00 1.15 2.51", "Ga 2.05 -1.19 1.21", "Ga -0.01 2.38 1.21", "Ga -2.07 -1.19 1.21"], "next_states_found": [{"higher_by_eV": {"HSE06": 0.06}, "net_spin_μB": 0, "structure": "One In lies 2.31 Å beyond the sheet's outer plane of atoms, bridging two atoms, with 2 Te at 3.16 Å."}]}], "lowest_neutral_shapes_of_the_search": [{"method": "r²SCAN+rVV10, roughly, in the small cell", "above_the_lowest_eV": 0.0, "net_spin_μB": 1, "structure": "One In lies 2.25 Å beyond the sheet's outer plane of atoms, with 3 Te at 3.19 (×2) and 3.42 Å."}, {"method": "r²SCAN+rVV10, roughly, in the small cell", "above_the_lowest_eV": 0.08, "net_spin_μB": 1, "structure": "One In lies 2.25 Å beyond the sheet's outer plane of atoms, in a hollow, with 3 Te at 3.22 and 3.29 (×2) Å."}], "run_times": ["r²SCAN+rVV10 single point in our DFT code (36 atoms): 15 s on 4 vCPUs (AMD EPYC).", "r²SCAN+rVV10 rough relaxations of the search, up to eight in turn, in our DFT code, 16 runs (37 atoms): 45 to 11,647 s each on 4 vCPUs (AMD EPYC 9755).", "relaxations with a learned potential, and not DFT (37 atoms): 2 s on one shared H100.", "r²SCAN+rVV10 single point in our DFT code, 5 runs (144 to 145 atoms): 76 to 366 s each on 16 vCPUs (AMD EPYC, AMD EPYC 9755).", "r²SCAN+rVV10 relaxation in our DFT code, 10 runs (145 atoms): 246 to 5,006 s each on 16 vCPUs (AMD EPYC 9755, Intel Xeon 6975P-C).", "HSE06 single point in our DFT code (144 atoms): 19 s on one H200.", "HSE06 relaxation in our DFT code, 8 runs (145 atoms): 16 to 31 s each on one H100.", "HSE06 search for a lower electronic state in our DFT code, 6 runs (145 atoms): 51 to 73 s each on one H100.", "r²SCAN+rVV10 search for a lower electronic state in our DFT code, in which at least one calculation stopped for want of memory, 2 runs (145 atoms): 519 to 544 s each on 16 vCPUs (AMD EPYC 9755).", "r²SCAN+rVV10 search for a lower electronic state in our DFT code, 2 runs (145 atoms): 17 to 18 s each on one H100.", "screened hybrid single point in our DFT code (144 atoms): 62 s on one H200.", "screened hybrid single point with a search for a lower electronic state in our DFT code, 3 runs (145 atoms): 71 to 199 s each on one H100.", "rev-vdW-DF2 single point in our DFT code (144 atoms): 58 s on 16 vCPUs (AMD EPYC).", "rev-vdW-DF2 relaxation with a search for a lower electronic state in our DFT code, 3 runs (145 atoms): 234 to 625 s each on 16 vCPUs (AMD EPYC 9755).", "r²SCAN+rVV10 spin–orbit single point in our DFT code (144 atoms): 23 s on one H200.", "r²SCAN+rVV10 spin–orbit single point with a search for a lower electronic state in our DFT code, 3 runs (145 atoms): 23 to 57 s each on one H100.", "r²SCAN+rVV10 search for a lower electronic state in our DFT code, 3 runs (145 atoms): 637 to 1,056 s each on 16 vCPUs (AMD EPYC 9755)."]}